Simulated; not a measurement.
{"material": "Cu(001) on Mo₂C(111) (ζ-Fe₂N structure)", "family": "metal films on conducting carbides and nitrides", "design": {"metal": "Cu(001)", "substrate": "Mo2C(111)"}, "interface": "Cu(001) on Mo₂C(111) (ζ-Fe₂N structure)", "metal_structure": "fcc", "model": "A clean film on a clean face, at 0 K. It is strained to a common cell with at least six of its atoms to a layer, and never to a smaller one or a multiple of that, even where the two lattices match, so it usually meets the face at many different sites. The work of adhesion is the work to part them, or twice the metal's surface energy if that is less. The contact angle follows from it by the Young–Dupré equation.", "method": "r²SCAN+rVV10 with PAW at 450 eV, in the DFT code. The learned potential PET-MAD searched for the face's reconstruction and the film's placing, and DFT relaxed the lowest that it found, with the ceramic's lower half held and the film's outer layers rigid. There is no dipole correction. Each material's crystal and surface energy, and an insulator's band edges, were calculated once beforehand, and aren't among this design's timed runs.", "check_against_measurements": {"summary": "The work of adhesion was compared with published wetting, mostly read at second hand (Samsonov 1980, Xiao 1996, Nicholas 1998, Frage 2002, and others). Nearly all is of liquid drops, whose works were divided by 0.78, the median ratio of the liquids' measured tensions to the calculated surface energies. Only six pairs on these crystals were scored, too few for a verdict. Changes between Ag, Cu, Co and Ni on TiN were 0.89 J/m² off, against 1.68 for predicting none. The one change of substrate was 2.7 J/m² off, against a single doubtful angle for Co on ZrN, so the least change is supported only for a change of metal. On TiN and TiC, Ag, Cu, Co and Sn came out 0.5 to 1.2 J/m² too high. Pairs that reacted in the laboratory or were disputed were left out, though some are allowed here, such as Co on TiC. The angle was not scored, and the height is unchecked. Those six are all on the rock salt structure. Two that were found later, Cu on Mo₂C and Ag on Ti₂SnC, were missed by 0.1 and 0.2 J/m². The second was calculated to wet fully, so its value is just twice silver's surface energy. The other structures are unchecked, as are films of Sb, Bi and compounds.", "properties": {"work of adhesion": {"bar": "missed, with an error in a change of 1.30 J/m² where at most 0.45 was allowed, on 4 independent changes where 8 were needed", "least_change_taken_as_resolved": "1.5 J/m²"}}}, "caution": "Some of these results are doubtful; see the notes after them.", "work_of_adhesion_J_per_m2": 3.38, "work_to_part_J_per_m2": 3.38, "work_to_part_before_sides_relax_J_per_m2": 4.36, "work_to_part_by_PET_MAD_J_per_m2": 2.73, "contact_angle_degrees": 48, "metal_surface_energy_J_per_m2": 2.02, "ceramic_surface_energy_mean_of_both_faces_J_per_m2": 3.09, "first_layer_above_highest_ceramic_atom_angstrom": 1.14, "first_layer_to_nearest_ceramic_atom": {"Cu–Mo": {"least_angstrom": 2.51, "mean_angstrom": 2.66}, "Cu–C": {"least_angstrom": 1.92, "mean_angstrom": 2.84}}, "in_the_top_angstrom_of_a_cell_of_the_bare_face": "3 Mo and 2 C", "area_angstrom2": 49.0, "film_principal_strains": [0.0069, -0.0409], "angle_as_laid_between_film_shortest_in_plane_bond_and_face_shortest_repeat_degrees": 43.5, "k_mesh": [4, 4, 1], "crystals": ["Mo₂C is indexed in Pbcn, with a = 4.718 Å, b = 6.040 Å, c = 5.197 Å, as DFT relaxed it. It started from the Materials Project's entry mp-1552, which PET-MAD relaxed first."], "structure_relaxed_by_PET_MAD": {"cell_angstrom": [[7.02, 0.0, 0.0], [-3.171, 6.978, 0.0], [0.0, 0.0, 26.412]], "elements": ["Mo", "Mo", "Mo", "C", "C", "Mo", "Mo", "C", "C", "Mo", "Mo", "Mo", "Mo", "Mo", "Mo", "C", "C", "Mo", "Mo", "C", "C", "Mo", "Mo", "Mo", "Mo", "Mo", "Mo", "C", "C", "Mo", "Mo", "C", "C", "Mo", "Mo", "Mo", "Cu", "Cu", "Cu", "Cu", "Cu", "Cu", "Cu", "Cu", "Cu", "Cu", "Cu", "Cu", "Cu", "Cu", "Cu", "Cu", "Cu", "Cu", "Cu", "Cu", "Cu", "Cu", "Cu", "Cu", "Cu", "Cu", "Cu", "Cu", "Cu", "Cu", "Cu", "Cu"], "positions_angstrom": [[2.748, 0.836, 5.5], [5.554, 0.463, 6.064], [-2.413, 5.487, 6.278], [4.188, 2.102, 6.064], [2.575, 5.328, 6.086], [0.549, 5.262, 6.608], [2.688, 3.382, 6.91], [0.608, 3.217, 6.891], [-0.928, 6.743, 7.039], [5.583, 3.144, 7.264], [0.728, 1.204, 7.472], [3.727, 0.91, 8.03], [2.688, 6.031, 8.271], [-1.433, 5.739, 8.809], [0.778, 3.809, 9.06], [0.285, 0.193, 9.286], [-1.3, 3.682, 9.286], [3.641, 3.549, 9.51], [5.893, 1.668, 9.864], [3.82, 1.502, 10.047], [2.205, 5.0, 10.064], [1.743, 1.359, 10.258], [0.747, 6.423, 10.569], [3.626, 6.171, 11.081], [-1.189, 4.274, 11.348], [1.768, 3.964, 11.835], [4.038, 2.002, 12.058], [0.289, 5.377, 12.378], [1.891, 1.888, 12.258], [-0.169, 1.798, 12.643], [-1.22, 6.844, 12.793], [3.77, 6.779, 13.272], [5.366, 3.172, 13.212], [1.71, 6.67, 13.194], [3.947, 4.687, 13.402], [-0.155, 4.295, 14.046], [0.842, 2.317, 15.58], [3.101, 3.981, 15.695], [1.456, 5.656, 15.573], [-0.166, 7.445, 15.286], [2.422, 2.514, 14.0], [-1.89, 5.648, 15.505], [3.326, 7.304, 15.278], [4.898, 2.271, 15.015], [-0.607, 2.142, 17.337], [2.998, 2.156, 17.238], [1.273, 3.925, 17.338], [-0.3, 5.728, 17.306], [-1.993, 7.46, 17.246], [4.909, 3.939, 17.273], [3.234, 5.747, 17.324], [1.518, 7.466, 17.211], [-0.42, 3.949, 19.132], [3.09, 3.949, 19.132], [1.419, 5.694, 19.132], [-0.251, 7.438, 19.132], [1.25, 2.205, 19.132], [-2.09, 5.694, 19.132], [3.259, 7.438, 19.132], [4.76, 2.205, 19.132], [-0.505, 2.205, 20.912], [3.005, 2.205, 20.912], [1.335, 3.949, 20.912], [-0.336, 5.694, 20.912], [-2.006, 7.438, 20.912], [4.845, 3.949, 20.912], [3.174, 5.694, 20.912], [1.504, 7.438, 20.912]]}, "structure_relaxed_by_DFT": {"cell_angstrom": [[7.02, 0.0, 0.0], [-3.171, 6.978, 0.0], [0.0, 0.0, 26.412]], "elements": ["Mo", "Mo", "Mo", "C", "C", "Mo", "Mo", "C", "C", "Mo", "Mo", "Mo", "Mo", "Mo", "Mo", "C", "C", "Mo", "Mo", "C", "C", "Mo", "Mo", "Mo", "Mo", "Mo", "Mo", "C", "C", "Mo", "Mo", "C", "C", "Mo", "Mo", "Mo", "Cu", "Cu", "Cu", "Cu", "Cu", "Cu", "Cu", "Cu", "Cu", "Cu", "Cu", "Cu", "Cu", "Cu", "Cu", "Cu", "Cu", "Cu", "Cu", "Cu", "Cu", "Cu", "Cu", "Cu", "Cu", "Cu", "Cu", "Cu", "Cu", "Cu", "Cu", "Cu"], "positions_angstrom": [[2.748, 0.836, 5.5], [5.554, 0.463, 6.064], [-2.413, 5.487, 6.278], [4.188, 2.102, 6.064], [2.575, 5.328, 6.086], [0.549, 5.262, 6.608], [2.688, 3.382, 6.91], [0.608, 3.217, 6.891], [-0.928, 6.743, 7.039], [5.583, 3.144, 7.264], [0.728, 1.204, 7.472], [3.727, 0.91, 8.03], [2.688, 6.031, 8.271], [-1.433, 5.739, 8.809], [0.778, 3.809, 9.06], [0.285, 0.193, 9.286], [-1.3, 3.682, 9.286], [3.641, 3.549, 9.51], [5.902, 1.668, 9.874], [3.82, 1.513, 10.054], [2.197, 4.984, 10.069], [1.729, 1.39, 10.274], [0.737, 6.423, 10.555], [3.641, 6.155, 11.064], [-1.181, 4.321, 11.315], [1.742, 3.986, 11.829], [4.008, 2.046, 12.061], [0.264, 5.403, 12.387], [1.874, 1.915, 12.269], [-0.196, 1.841, 12.599], [-1.251, 6.88, 12.798], [3.728, 6.809, 13.22], [5.353, 3.247, 13.186], [1.665, 6.746, 13.158], [3.894, 4.698, 13.392], [-0.183, 4.331, 14.055], [0.794, 2.334, 15.496], [3.107, 3.995, 15.669], [1.471, 5.673, 15.514], [-0.176, 7.446, 15.262], [2.435, 2.521, 14.006], [-1.922, 5.685, 15.466], [3.312, 7.319, 15.209], [4.872, 2.254, 14.951], [-0.617, 2.148, 17.267], [2.995, 2.172, 17.175], [1.259, 3.929, 17.263], [-0.3, 5.735, 17.23], [-1.993, 7.482, 17.181], [4.923, 3.956, 17.202], [3.23, 5.764, 17.266], [1.515, 7.475, 17.154], [-0.423, 3.957, 19.048], [3.087, 3.957, 19.048], [1.417, 5.702, 19.048], [-0.254, 7.446, 19.048], [1.247, 2.213, 19.048], [-2.093, 5.702, 19.048], [3.256, 7.446, 19.048], [4.757, 2.213, 19.048], [-0.508, 2.213, 20.829], [3.002, 2.213, 20.829], [1.332, 3.957, 20.829], [-0.338, 5.702, 20.829], [-2.009, 7.446, 20.829], [4.842, 3.957, 20.829], [3.172, 5.702, 20.829], [1.501, 7.446, 20.829]]}, "notes_on_the_results": {"warnings": ["The first layer's atoms have moved sideways against one another by 0.7 Å in rms, so that layer has turned or rearranged under the rest of the film, and the results are for that structure. In PET-MAD this placing takes 2.73 J/m² to part, against a median of 2.73 for all 16.", "The ceramic's highest atom, from which the height is taken, is one Mo that stands 0.20 Å higher than the top of the bare face. It needn't have risen alone.", "Relaxed from where they part, the two sides would give 3.77 J/m². The work to part is less, since a side lies lower when it's relaxed as it was first made.", "In every placing that PET-MAD tried, some atom left its layer, so this interface is not abrupt."]}, "run_times": ["search of a film's placings with PET-MAD (68 atoms): 84 s on 16 vCPUs (AMD EPYC).", "r²SCAN+rVV10 relaxation of a slab, 5 runs (32 to 68 atoms): 19 to 143 s each on 16 vCPUs (AMD EPYC)."]}